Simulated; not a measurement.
{"formula": "Cs4SrSn3Br12", "space_group": "Im-3m", "property": "effective masses", "method": {"name": "r²SCAN+rVV10 without spin–orbit coupling or phonons, as the bare bands' conductivity masses, averaged over each edge's carriers at 300 K", "program": "The DFT code and BoltzTraP2 26.3.1", "known_error": "In our tests against HSE06 with spin–orbit coupling, r²SCAN's mean masses were 8% off for the electrons of 12 semiconductors and 13% off for the holes of nine, which were mostly too light."}, "notes": ["The distance to the next band is the least at one k-point, among the states within 0.1 eV of the edge.", "Spin–orbit coupling on its heavy atoms can change the masses markedly.", "The calculated cell is nearly 4 copies of a smaller one. That folds the bands, so the next band can be the same one, brought from another wavevector.", "The remaining notes are on the crystal's structure and ground state.", "The gap of a halide in r²SCAN+rVV10 is typically 25 to 35% too narrow, by our tests.", "With spin–orbit coupling a gap in r²SCAN+rVV10 is usually too narrow, so it needn't be nearer the real one than the gap without."], "structure": {"cell": {"a": 11.642}, "sites": [["Cs", "8c", 0.25, 0.25, 0.25], ["Sr", "2a", 0, 0, 0], ["Sn", "6b", 0, 0.5, 0.5], ["Br", "12d", 0.25, 0, 0.5], ["Br", "12e", 0.2524, 0, 0]], "relaxed_in": "r²SCAN+rVV10", "starting_structure": "a calculated one from the Alexandria database"}, "values": {"electron_mass_mₑ": 0.3, "electron_density_of_states_mass_mₑ": 1.5, "effective_density_of_conduction_states_at_300_K_per_cm3": 4.8e+19, "distance_to_the_next_conduction_band_eV": 0.0, "hole_mass_mₑ": 0.23, "hole_density_of_states_mass_mₑ": 0.22, "effective_density_of_valence_states_at_300_K_per_cm3": 2.5e+18, "distance_to_the_next_valence_band_eV": 1.42}, "ground_state": {"method": "r²SCAN+rVV10", "program": "dft", "energy_above_hull_meV_per_atom": 28, "magnetic_order": "none"}, "notes_on_the_results": {"notes": ["Three bands meet at the conduction bottom, to within 5 meV."]}, "run_times": {"this_property": ["r²SCAN+rVV10 single point with band energies, 6 runs (20 atoms, 3×3×3 k-mesh): from 8 s (bands at 8 k-points) to 1.7 min (bands at 320 k-points) on 16 vCPUs (Intel Xeon), summing to 4.8 min.", "r²SCAN+rVV10 single point with band energies (20 atoms, 3×3×3 k-mesh, bands at 1 k-point): 29 s on 4 vCPUs (Intel Xeon).", "BoltzTraP2, band interpolation and Boltzmann transport (20 atoms, 5 bands, 376 irreducible k-points): 4 s on 4 vCPUs (AMD EPYC).", "Together these used 78 vCPU-minutes."]}}